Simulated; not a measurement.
{"material": "TiN(001) on Ti-ended Ti₂AlC(0001) (211 MAX structure)", "family": "metal films on conducting carbides and nitrides", "design": {"metal": "TiN(001)", "substrate": "Ti2AlC(0001):Ti"}, "interface": "TiN(001) on Ti-ended Ti₂AlC(0001) (211 MAX structure)", "metal_structure": "rock salt", "model": "A clean film on a clean face, at 0 K. It is strained to a common cell with at least six of its atoms to a layer, and never to a smaller one or a multiple of that, even where the two lattices match, so it usually meets the face at many different sites. The work of adhesion is the work to part them, or twice the metal's surface energy if that is less. The contact angle follows from it by the Young–Dupré equation.", "method": "r²SCAN+rVV10 with PAW at 450 eV, in the DFT code. The learned potential PET-MAD searched for the face's reconstruction and the film's placing, and DFT relaxed the lowest that it found, with the ceramic's lower half held and the film's outer layers rigid. There is no dipole correction. Each material's crystal and surface energy, and an insulator's band edges, were calculated once beforehand, and aren't among this design's timed runs.", "check_against_measurements": {"summary": "The work of adhesion was compared with published wetting, mostly read at second hand (Samsonov 1980, Xiao 1996, Nicholas 1998, Frage 2002, and others). Nearly all is of liquid drops, whose works were divided by 0.78, the median ratio of the liquids' measured tensions to the calculated surface energies. Only six pairs on these crystals were scored, too few for a verdict. Changes between Ag, Cu, Co and Ni on TiN were 0.89 J/m² off, against 1.68 for predicting none. The one change of substrate was 2.7 J/m² off, against a single doubtful angle for Co on ZrN, so the least change is supported only for a change of metal. On TiN and TiC, Ag, Cu, Co and Sn came out 0.5 to 1.2 J/m² too high. Pairs that reacted in the laboratory or were disputed were left out, though some are allowed here, such as Co on TiC. The angle was not scored, and the height is unchecked. Those six are all on the rock salt structure. Two that were found later, Cu on Mo₂C and Ag on Ti₂SnC, were missed by 0.1 and 0.2 J/m². The second was calculated to wet fully, so its value is just twice silver's surface energy. The other structures are unchecked, as are films of Sb, Bi and compounds.", "properties": {"work of adhesion": {"bar": "missed, with an error in a change of 1.30 J/m² where at most 0.45 was allowed, on 4 independent changes where 8 were needed", "least_change_taken_as_resolved": "1.5 J/m²"}}}, "warnings": ["This face's ending names its highest atoms, or an ionic crystal's highest cation, which needn't make up its whole outer plane.", "The film is perfectly ordered, and none of its elements is let gather at a face. Its contact angle is only formal."], "caution": "Some of these results are doubtful; see the notes after them.", "work_of_adhesion_J_per_m2": 2.94, "work_to_part_J_per_m2": 2.94, "work_to_part_before_sides_relax_J_per_m2": 3.98, "work_to_part_by_PET_MAD_J_per_m2": 2.41, "given_back_as_sides_relax_J_per_m2": {"film": 0.83, "ceramic": 0.21}, "contact_angle_degrees": 50, "metal_surface_energy_J_per_m2": 1.78, "ceramic_surface_energy_mean_of_both_faces_J_per_m2": 2.33, "first_layer_above_highest_ceramic_atom_angstrom": 2.11, "first_layer_to_nearest_ceramic_atom": {"N–Al": {"least_angstrom": 6.2, "mean_angstrom": 6.75, "film_atoms": 11, "film_atoms_near_the_least": 2, "near_means_within_angstrom": 0.35}, "N–Ti": {"least_angstrom": 2.12, "mean_angstrom": 2.33, "film_atoms": 11, "film_atoms_near_the_least": 8, "near_means_within_angstrom": 0.35}, "N–C": {"least_angstrom": 3.02, "mean_angstrom": 3.46, "film_atoms": 11, "film_atoms_near_the_least": 5, "near_means_within_angstrom": 0.35}, "Ti–Al": {"least_angstrom": 6.99, "mean_angstrom": 7.07, "film_atoms": 11, "film_atoms_near_the_least": 11, "near_means_within_angstrom": 0.35}, "Ti–Ti": {"least_angstrom": 2.59, "mean_angstrom": 2.71, "film_atoms": 11, "film_atoms_near_the_least": 11, "near_means_within_angstrom": 0.35}, "Ti–C": {"least_angstrom": 3.54, "mean_angstrom": 3.72, "film_atoms": 11, "film_atoms_near_the_least": 10, "near_means_within_angstrom": 0.35}}, "in_the_top_angstrom_of_a_cell_of_the_bare_face": "1 Ti", "area_angstrom2": 96.6, "film_principal_strains": [0.0207, -0.0357], "angle_as_laid_between_film_shortest_in_plane_bond_and_face_shortest_repeat_degrees": 3.2, "k_mesh": [3, 3, 1], "crystals": ["Ti₂AlC is indexed in P63/mmc, with a = 3.049 Å, c = 13.687 Å, as DFT relaxed it. It started from the Materials Project's entry mp-12990, which PET-MAD relaxed first."], "structure_relaxed_by_PET_MAD": {"cell_angstrom": [[-4.574, -7.923, 0.0], [10.673, -2.641, 0.0], [0.0, 0.0, 31.095]], "elements": ["Al", "Al", "Al", "Al", "Al", "Al", "Al", "Al", "Al", "Al", "Al", "Al", "Ti", "Ti", "Ti", "Ti", "Ti", "Ti", "Ti", "Ti", "Ti", "Ti", "Ti", "Ti", "C", "C", "C", "C", "C", "C", "C", "C", "C", "C", "C", "C", "Ti", "Ti", "Ti", "Ti", "Ti", "Ti", "Ti", "Ti", "Ti", "Ti", "Ti", "Ti", "Al", "Al", "Al", "Al", "Al", "Al", "Al", "Al", "Al", "Al", "Al", "Al", "Ti", "Ti", "Ti", "Ti", "Ti", "Ti", "Ti", "Ti", "Ti", "Ti", "Ti", "Ti", "C", "C", "C", "C", "C", "C", "C", "C", "C", "C", "C", "C", "Ti", "Ti", "Ti", "Ti", "Ti", "Ti", "Ti", "Ti", "Ti", "Ti", "Ti", "Ti", "Ti", "Ti", "Ti", "Ti", "Ti", "Ti", "Ti", "Ti", "Ti", "Ti", "Ti", "N", "N", "N", "N", "N", "N", "N", "N", "N", "N", "N", "Ti", "Ti", "Ti", "Ti", "Ti", "Ti", "Ti", "Ti", "Ti", "Ti", "Ti", "N", "N", "N", "N", "N", "N", "N", "N", "N", "N", "N", "Ti", "Ti", "Ti", "Ti", "Ti", "Ti", "Ti", "Ti", "Ti", "Ti", "Ti", "N", "N", "N", "N", "N", "N", "N", "N", "N", "N", "N", "Ti", "Ti", "Ti", "Ti", "Ti", "Ti", "Ti", "Ti", "Ti", "Ti", "Ti", "N", "N", "N", "N", "N", "N", "N", "N", "N", "N", "N"], "positions_angstrom": [[1.524, -6.162, 5.5], [-1.525, -6.162, 5.5], [6.098, -8.803, 5.5], [3.049, -3.521, 5.5], [-0.0, -3.521, 5.5], [7.623, -6.162, 5.5], [4.574, -6.162, 5.5], [-0.0, -8.803, 5.5], [1.524, -0.88, 5.5], [9.148, -3.521, 5.5], [6.098, -3.521, 5.5], [3.049, -8.803, 5.5], [3.049, -7.042, 7.73], [-0.001, -7.042, 7.73], [-3.05, -7.042, 7.73], [4.574, -4.402, 7.73], [1.524, -4.402, 7.73], [-1.525, -4.402, 7.73], [6.098, -7.042, 7.73], [6.098, -1.761, 7.73], [3.049, -1.761, 7.73], [-0.001, -1.761, 7.73], [7.623, -4.402, 7.73], [4.574, -9.683, 7.73], [4.574, -7.923, 8.892], [1.524, -7.923, 8.892], [-1.525, -7.923, 8.892], [6.098, -5.282, 8.892], [3.049, -5.282, 8.892], [-0.0, -5.282, 8.892], [7.623, -7.923, 8.892], [7.623, -2.641, 8.892], [4.574, -2.641, 8.892], [1.524, -2.641, 8.892], [9.148, -5.282, 8.892], [10.673, -2.641, 8.892], [1.525, -6.162, 10.03], [-1.525, -6.162, 10.03], [6.099, -8.803, 10.03], [3.049, -3.521, 10.03], [0.0, -3.521, 10.03], [7.624, -6.162, 10.03], [4.574, -6.162, 10.03], [0.0, -8.803, 10.03], [1.525, -0.88, 10.03], [9.148, -3.521, 10.03], [6.099, -3.521, 10.03], [3.049, -8.803, 10.03], [3.066, -7.068, 12.286], [-0.034, -7.064, 12.293], [-3.057, -7.031, 12.312], [4.586, -4.393, 12.306], [1.522, -4.388, 12.293], [-1.535, -4.383, 12.314], [6.121, -7.034, 12.311], [6.085, -1.784, 12.307], [3.039, -1.756, 12.304], [-0.001, -1.743, 12.312], [7.623, -4.392, 12.325], [4.59, -9.688, 12.31], [1.513, -6.217, 14.476], [-1.546, -6.141, 14.588], [6.121, -8.764, 14.615], [3.051, -3.508, 14.569], [0.015, -3.494, 14.578], [7.636, -6.128, 14.638], [4.586, -6.178, 14.564], [-0.033, -8.85, 14.588], [1.524, -0.85, 14.603], [9.172, -3.513, 14.622], [6.086, -3.53, 14.64], [3.049, -8.861, 14.551], [4.564, -7.929, 15.704], [1.492, -8.018, 15.648], [-1.55, -7.876, 15.742], [6.072, -5.265, 15.771], [3.038, -5.349, 15.63], [0.008, -5.319, 15.666], [7.64, -7.831, 15.792], [7.641, -2.686, 15.752], [4.538, -2.652, 15.791], [1.544, -2.655, 15.73], [9.212, -5.255, 15.775], [6.132, -10.493, 15.763], [2.908, -7.19, 16.806], [0.056, -7.093, 16.845], [-3.04, -6.841, 16.981], [4.441, -4.426, 16.884], [1.554, -4.578, 16.722], [-1.389, -4.356, 16.938], [5.999, -6.947, 16.978], [6.158, -1.884, 16.999], [2.974, -1.664, 16.895], [0.126, -1.658, 16.889], [7.678, -4.474, 16.989], [4.542, -9.653, 16.899], [7.666, -10.963, 19.321], [-0.799, -10.393, 19.333], [1.3, -8.284, 19.261], [3.328, -10.535, 19.311], [5.324, -12.81, 19.338], [7.499, -14.946, 19.343], [1.204, -12.531, 19.307], [3.184, -14.703, 19.305], [9.757, -8.922, 19.303], [-1.01, -14.418, 19.263], [5.692, -8.746, 19.313], [9.83, -10.969, 18.993], [1.242, -10.384, 19.204], [3.205, -8.668, 18.281], [5.502, -10.76, 18.977], [7.584, -12.955, 18.957], [-0.917, -12.415, 19.119], [3.266, -12.594, 19.19], [5.293, -14.841, 19.148], [1.491, -6.241, 18.227], [1.09, -14.632, 19.167], [7.718, -8.902, 19.193], [7.722, -8.845, 21.359], [9.826, -10.968, 21.31], [1.369, -6.418, 21.45], [3.434, -8.551, 21.457], [5.491, -10.74, 21.316], [7.589, -12.904, 21.332], [1.243, -10.448, 21.335], [3.285, -12.639, 21.348], [5.368, -14.833, 21.33], [-0.999, -12.425, 21.312], [1.061, -14.598, 21.327], [7.661, -10.873, 21.368], [-0.919, -10.374, 21.356], [1.288, -8.434, 21.362], [3.366, -10.6, 21.368], [5.435, -12.785, 21.361], [7.522, -14.944, 21.334], [1.149, -12.527, 21.351], [3.217, -14.702, 21.357], [9.865, -8.939, 21.366], [-1.056, -14.451, 21.343], [5.593, -8.706, 21.372], [7.663, -10.854, 23.482], [-0.93, -10.373, 23.482], [1.287, -8.453, 23.482], [3.366, -10.614, 23.482], [5.446, -12.774, 23.482], [7.525, -14.935, 23.482], [1.149, -12.534, 23.482], [3.228, -14.695, 23.482], [9.881, -8.933, 23.482], [-1.069, -14.455, 23.482], [5.584, -8.693, 23.482], [9.812, -10.974, 23.482], [1.218, -10.493, 23.482], [3.436, -8.573, 23.482], [5.515, -10.734, 23.482], [7.594, -12.894, 23.482], [-1.0, -12.414, 23.482], [3.297, -12.654, 23.482], [5.376, -14.815, 23.482], [1.357, -6.412, 23.482], [1.079, -14.575, 23.482], [7.733, -8.813, 23.482], [7.733, -8.813, 25.595], [9.812, -10.974, 25.595], [1.357, -6.412, 25.595], [3.436, -8.573, 25.595], [5.515, -10.734, 25.595], [7.594, -12.894, 25.595], [1.218, -10.494, 25.595], [3.297, -12.654, 25.595], [5.376, -14.815, 25.595], [-1.0, -12.414, 25.595], [1.079, -14.575, 25.595], [7.663, -10.854, 25.595], [-0.93, -10.373, 25.595], [1.287, -8.453, 25.595], [3.366, -10.614, 25.595], [5.446, -12.774, 25.595], [7.525, -14.935, 25.595], [1.149, -12.534, 25.595], [3.228, -14.695, 25.595], [9.881, -8.933, 25.595], [-1.069, -14.455, 25.595], [5.584, -8.693, 25.595]]}, "structure_relaxed_by_DFT": {"cell_angstrom": [[-4.574, -7.923, 0.0], [10.673, -2.641, 0.0], [0.0, 0.0, 31.095]], "elements": ["Al", "Al", "Al", "Al", "Al", "Al", "Al", "Al", "Al", "Al", "Al", "Al", "Ti", "Ti", "Ti", "Ti", "Ti", "Ti", "Ti", "Ti", "Ti", "Ti", "Ti", "Ti", "C", "C", "C", "C", "C", "C", "C", "C", "C", "C", "C", "C", "Ti", "Ti", "Ti", "Ti", "Ti", "Ti", "Ti", "Ti", "Ti", "Ti", "Ti", "Ti", "Al", "Al", "Al", "Al", "Al", "Al", "Al", "Al", "Al", "Al", "Al", "Al", "Ti", "Ti", "Ti", "Ti", "Ti", "Ti", "Ti", "Ti", "Ti", "Ti", "Ti", "Ti", "C", "C", "C", "C", "C", "C", "C", "C", "C", "C", "C", "C", "Ti", "Ti", "Ti", "Ti", "Ti", "Ti", "Ti", "Ti", "Ti", "Ti", "Ti", "Ti", "Ti", "Ti", "Ti", "Ti", "Ti", "Ti", "Ti", "Ti", "Ti", "Ti", "Ti", "N", "N", "N", "N", "N", "N", "N", "N", "N", "N", "N", "Ti", "Ti", "Ti", "Ti", "Ti", "Ti", "Ti", "Ti", "Ti", "Ti", "Ti", "N", "N", "N", "N", "N", "N", "N", "N", "N", "N", "N", "Ti", "Ti", "Ti", "Ti", "Ti", "Ti", "Ti", "Ti", "Ti", "Ti", "Ti", "N", "N", "N", "N", "N", "N", "N", "N", "N", "N", "N", "Ti", "Ti", "Ti", "Ti", "Ti", "Ti", "Ti", "Ti", "Ti", "Ti", "Ti", "N", "N", "N", "N", "N", "N", "N", "N", "N", "N", "N"], "positions_angstrom": [[1.524, -6.162, 5.5], [-1.525, -6.162, 5.5], [6.098, -8.803, 5.5], [3.049, -3.521, 5.5], [-0.0, -3.521, 5.5], [7.623, -6.162, 5.5], [4.574, -6.162, 5.5], [-0.0, -8.803, 5.5], [1.524, -0.88, 5.5], [9.148, -3.521, 5.5], [6.098, -3.521, 5.5], [3.049, -8.803, 5.5], [3.049, -7.042, 7.73], [-0.001, -7.042, 7.73], [-3.05, -7.042, 7.73], [4.574, -4.402, 7.73], [1.524, -4.402, 7.73], [-1.525, -4.402, 7.73], [6.098, -7.042, 7.73], [6.098, -1.761, 7.73], [3.049, -1.761, 7.73], [-0.001, -1.761, 7.73], [7.623, -4.402, 7.73], [4.574, -9.683, 7.73], [4.574, -7.923, 8.892], [1.524, -7.923, 8.892], [-1.525, -7.923, 8.892], [6.098, -5.282, 8.892], [3.049, -5.282, 8.892], [-0.0, -5.282, 8.892], [7.623, -7.923, 8.892], [7.623, -2.641, 8.892], [4.574, -2.641, 8.892], [1.524, -2.641, 8.892], [9.148, -5.282, 8.892], [10.673, -2.641, 8.892], [1.525, -6.162, 10.03], [-1.525, -6.162, 10.03], [6.099, -8.803, 10.03], [3.049, -3.521, 10.03], [0.0, -3.521, 10.03], [7.624, -6.162, 10.03], [4.574, -6.162, 10.03], [0.0, -8.803, 10.03], [1.525, -0.88, 10.03], [9.148, -3.521, 10.03], [6.099, -3.521, 10.03], [3.049, -8.803, 10.03], [3.071, -7.074, 12.292], [-0.039, -7.074, 12.296], [-3.058, -7.043, 12.31], [4.585, -4.399, 12.316], [1.521, -4.396, 12.298], [-1.532, -4.391, 12.318], [6.122, -7.04, 12.317], [6.08, -1.786, 12.317], [3.03, -1.765, 12.309], [-0.001, -1.752, 12.317], [7.622, -4.388, 12.334], [4.594, -9.695, 12.315], [1.511, -6.224, 14.475], [-1.541, -6.158, 14.575], [6.111, -8.779, 14.609], [3.047, -3.508, 14.574], [0.005, -3.502, 14.582], [7.631, -6.138, 14.624], [4.573, -6.193, 14.573], [-0.026, -8.863, 14.594], [1.522, -0.852, 14.596], [9.16, -3.525, 14.632], [6.084, -3.542, 14.645], [3.041, -8.873, 14.559], [4.562, -7.932, 15.702], [1.492, -8.016, 15.666], [-1.546, -7.89, 15.731], [6.07, -5.283, 15.762], [3.032, -5.35, 15.639], [0.001, -5.323, 15.662], [7.634, -7.859, 15.758], [7.639, -2.691, 15.774], [4.532, -2.663, 15.796], [1.534, -2.662, 15.728], [9.201, -5.268, 15.777], [6.123, -10.508, 15.758], [2.919, -7.192, 16.83], [0.045, -7.087, 16.846], [-3.045, -6.85, 16.98], [4.437, -4.445, 16.9], [1.539, -4.596, 16.733], [-1.423, -4.38, 16.934], [6.022, -6.966, 16.98], [6.142, -1.906, 17.005], [2.953, -1.666, 16.916], [0.137, -1.669, 16.904], [7.664, -4.503, 17.004], [4.554, -9.639, 16.908], [7.664, -10.961, 19.29], [-0.78, -10.396, 19.302], [1.312, -8.273, 19.244], [3.35, -10.533, 19.301], [5.318, -12.809, 19.313], [7.497, -14.901, 19.309], [1.221, -12.522, 19.279], [3.189, -14.693, 19.279], [9.758, -8.907, 19.264], [-0.976, -14.392, 19.24], [5.681, -8.73, 19.283], [9.848, -10.967, 18.969], [1.264, -10.369, 19.206], [3.267, -8.641, 18.338], [5.492, -10.755, 18.988], [7.586, -12.927, 18.961], [-0.9, -12.402, 19.123], [3.27, -12.593, 19.192], [5.305, -14.833, 19.138], [1.473, -6.232, 18.253], [1.105, -14.616, 19.17], [7.715, -8.897, 19.181], [7.731, -8.837, 21.332], [9.842, -10.959, 21.304], [1.377, -6.421, 21.449], [3.446, -8.545, 21.449], [5.501, -10.728, 21.307], [7.596, -12.886, 21.342], [1.254, -10.438, 21.313], [3.295, -12.631, 21.337], [5.37, -14.825, 21.316], [-0.981, -12.421, 21.304], [1.06, -14.591, 21.316], [7.671, -10.863, 21.353], [-0.911, -10.366, 21.333], [1.298, -8.424, 21.343], [3.372, -10.588, 21.35], [5.441, -12.774, 21.343], [7.53, -14.944, 21.302], [1.162, -12.517, 21.339], [3.216, -14.688, 21.347], [9.869, -8.927, 21.339], [-1.049, -14.447, 21.323], [5.602, -8.693, 21.351], [7.667, -10.847, 23.47], [-0.927, -10.367, 23.47], [1.291, -8.446, 23.47], [3.37, -10.607, 23.47], [5.449, -12.768, 23.47], [7.528, -14.928, 23.47], [1.152, -12.527, 23.47], [3.231, -14.688, 23.47], [9.885, -8.926, 23.47], [-1.066, -14.448, 23.47], [5.588, -8.686, 23.47], [9.815, -10.967, 23.47], [1.222, -10.487, 23.47], [3.439, -8.566, 23.47], [5.518, -10.727, 23.47], [7.598, -12.888, 23.47], [-0.996, -12.407, 23.47], [3.301, -12.647, 23.47], [5.38, -14.808, 23.47], [1.36, -6.405, 23.47], [1.083, -14.568, 23.47], [7.736, -8.806, 23.47], [7.736, -8.806, 25.582], [9.815, -10.967, 25.582], [1.36, -6.405, 25.582], [3.439, -8.566, 25.582], [5.518, -10.727, 25.582], [7.598, -12.888, 25.582], [1.222, -10.487, 25.582], [3.301, -12.648, 25.582], [5.38, -14.808, 25.582], [-0.996, -12.407, 25.582], [1.083, -14.568, 25.582], [7.667, -10.847, 25.582], [-0.927, -10.367, 25.582], [1.291, -8.446, 25.582], [3.37, -10.607, 25.582], [5.449, -12.768, 25.582], [7.528, -14.928, 25.582], [1.152, -12.527, 25.582], [3.231, -14.688, 25.582], [9.885, -8.926, 25.582], [-1.066, -14.448, 25.582], [5.588, -8.686, 25.582]]}, "notes_on_the_results": {"warnings": ["The first layer has been pulled out of shape. For 2 of its 11 N, the nearest atom of the film's other layers is 3.12 to 3.20 Å away, against 2.11 Å as it was laid. Parting the film just behind that layer wasn't calculated."]}, "run_times": ["search of a film's placings with PET-MAD (184 atoms): 185 s on 16 vCPUs (AMD EPYC).", "r²SCAN+rVV10 relaxation of a slab, 5 runs (88 to 184 atoms): 43 to 1,118 s each on 16 vCPUs (AMD EPYC, Intel Xeon)."]}